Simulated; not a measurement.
{"formula": "Y10RuCd3", "space_group": "P6_3/mmc", "property": "relaxed structure and formation energy", "method": {"name": "r²SCAN", "program": "dft", "known_error": "On alloys and other crystals with few anions or none in our tests, it missed measured formation enthalpies by 0.05 eV per atom and volumes by 1.5% on average. Its competing phases and elements may have used any of our builds. Put on one zero, their energies agreed within 0.13 meV per atom in nine of ten, but about one magnetic run in fifty ended in another state."}, "notes": ["A learned potential took the relaxation's first steps, and DFT finished it. No distortion of lower symmetry was looked for, except any that an order of spins or orbitals brings, so the crystal may be unstable against one.", "The hull is built from a list of measured and predicted phases of these elements, in the same method. Most of those were relaxed by a learned potential and then loosely by DFT, which in a few left the potential's cell as it was.", "In our tests the cohesive energies of 22 transition metals missed by 0.4 eV per atom on average, and a compound carries its elements' errors in proportion.", "The states at the Fermi level are averaged over about 0.1 eV.", "A label such as Y1 counts that element's sites, in the structure's order.", "The formation energy is relative to hcp Y (ferromagnetic in r²SCAN, unlike the real metal; the moments lower that metal by about 40 meV per Y atom), hcp Ru and hcp Cd.", "Our list of phases has no other structure of this formula, so none was compared."], "caution": "Some of these results are doubtful; see the notes after them.", "structure": {"cell": {"a": 9.682, "c": 9.782}, "sites": [["Y", "2a", 0, 0, 0], ["Y", "6h", 0.5417, 0.0834, 0.25], ["Y", "12k", 0.21, 0.42, 0.0619], ["Ru", "2c", "1/3", "2/3", 0.25], ["Cd", "6h", 0.8853, 0.7706, 0.25]], "relaxed_in": "r²SCAN", "before_relaxation": {"source": "a calculated one from the Materials Project", "space_group": "P6_3/mmc", "cell": {"a": 9.639, "c": 9.871}, "sites": [["Y", "2a", 0, 0, 0], ["Y", "6h", 0.5413, 0.0826, 0.25], ["Y", "12k", 0.2098, 0.4196, 0.0602], ["Ru", "2c", "1/3", "2/3", 0.25], ["Cd", "6h", 0.8854, 0.7708, 0.25]]}}, "values": {"formation_energy_eV_per_atom": -0.291, "energy_above_hull_meV_per_atom": 0, "cohesive_energy_eV_per_atom": 3.91, "band_gap_eV": 0.0, "states_at_fermi_level_per_eV_per_atom": 0.7, "unenhanced_sommerfeld_coefficient_mJ_per_K2_per_mol_of_atoms": 1.66, "density_g_per_cm3": 5.55, "volume_Å3_per_atom": 28.36, "magnetic_order": "ferromagnetic", "kind_of_order_is_decided_in_this_method": false, "net_moment_μB_per_formula_unit": 1.59, "dimensions_of_bonding": 3, "is_polar": false, "nearest_neighbours_Å": {"Y–Ru": 2.77, "Y–Cd": 3.11}, "neighbours": {"Y1": "6 Cd at 3.11 Å and 6 Y at 3.57 Å [icosahedron]", "Y2": "2 Cd at 3.19 Å, 1 Ru at 3.49 Å and 10 Y (4 at 3.56, 2 at 3.63 and 4 at 3.69 Å)", "Y3": "1 Ru at 2.77 Å, 3 Cd (1 at 3.44 and 2 at 3.57 Å) and 10 Y at 3.56 to 3.72 Å", "Ru": "9 Y (6 at 2.77 and 3 at 3.49 Å)", "Cd": "10 Y at 3.11 to 3.57 Å and 2 Cd at 3.33 Å [icosahedron]"}, "lowest_mixture_of_other_formulas": [{"formula": "Y2Cd", "space_group": "Pnma", "share_of_atoms": 0.643, "formation_energy_eV_per_atom": -0.28, "structure_is_from": "OQMD"}, {"formula": "Y3Ru", "space_group": "Pnma", "share_of_atoms": 0.286, "formation_energy_eV_per_atom": -0.293, "structure_is_from": "the Materials Project"}, {"formula": "Y", "share_of_atoms": 0.071}], "energy_above_that_mixture_meV_per_atom": -27}, "notes_on_the_results": {"notes": ["The relaxed crystal is itself among the listed phases, one from the Materials Project, and the Materials Project or the COD lists a sample in its space group.", "The magnetic order is undecided, since the lowest states are too close to rank with confidence. DFT often gives a metal weak moments that the real one lacks, so this one's may not be real."]}, "run_times": {"relaxation_and_ground_state": ["r²SCAN single point, 2 runs (28 atoms): 27 s (4×4×4 k-mesh, light settings) and 1.7 min (3×3×3 k-mesh, spin-polarised) on 4 vCPUs (AMD EPYC).", "r²SCAN single point, 8 runs: from 18 s (28 atoms, 5×5×5 k-mesh) to 7.2 min (56 atoms, 32 k-points, spin-polarised, light settings) on 16 vCPUs, summing to 16 min.", "r²SCAN relaxation, 2 runs (28 atoms, 4×4×4 k-mesh): 23 s (4 steps) and 72 s (spin-polarised, 5 steps) on 16 vCPUs (AMD EPYC).", "r²SCAN single point with band energies (28 atoms, 5×5×5 k-mesh, bands at 56 k-points, spin-polarised): 1.8 min on 16 vCPUs (AMD EPYC).", "Together these used 5.4 vCPU-hours."]}}